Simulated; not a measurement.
{"formula": "Ag2TeO5", "space_group": "Cc", "property": "lattice thermal conductivity", "of": {"temperature_K": 300}, "method": {"name": "the phonons' Boltzmann equation with three-phonon, four-phonon and isotope scattering, and wave-like tunnelling between branches, on forces from r²SCAN", "program": "The DFT code, phono3py 4.13 and FourPhonon 1.3, with our own scripts for the force constants", "known_error": "In our test of r²SCAN near 300 K on 44 crystals that are bonded in three dimensions, it lay typically 13% above single crystals' measured values and 50% above polycrystals', and one in ten was off by a factor of 2."}, "notes": ["The crystal is taken as perfectly ordered, and any mixing of its elements on one kind of site, as in a solid solution, would usually lower the conductivity, and greatly if their masses differ widely.", "The conductivity is a mean over directions, for the perfect lattice as it is at 0 K, whether or not that survives to this temperature.", "The force constants were fitted to the forces in 142 randomly displaced supercells, with Born charges found by perturbation theory with r²SCAN.", "The strongest bonds set the cubic forces' share, which says little of a loosely held atom.", "The carriers' medians are weighted by the heat that each mode carries, and that of the free path needn't be the product of the other two. These medians follow whichever modes still carry the heat, so more scattering can raise them.", "Branches are counted from the lowest at each wavevector.", "The phonons' mesh has 630 wavevectors, and a listed mode's share of the heat is that of all its equivalent wavevectors together. The modes nearest Γ also stand for the longer waves that the mesh misses, so their shares, and those of the lowest frequencies, depend on the mesh. The four-phonon rates are sampled at random, so the lifetime and share of a mode that is scattered mostly that way can be far off.", "Tunnelling between branches is in the conductivity, and is left out of the shares of the heat and of the medians.", "An element's sites are numbered in the order in which the structure lists them.", "Wavevectors q are in the reciprocal axes of the conventional cell.", "The values leave out spin–orbit coupling."], "structure": {"cell": {"a": 11.803, "b": 5.994, "c": 7.275, "beta": 122.44}, "sites": [["Ag", "4a", 0, 0.0515, 0], ["Ag", "4a", 0.18, 0.4307, 0.4738], ["Te", "4a", 0.3613, 0.003, 0.3505], ["O", "4a", 0.0461, 0.3801, 0.0425], ["O", "4a", 0.1825, 0.0998, 0.6638], ["O", "4a", 0.3148, 0.3118, 0.3666], ["O", "4a", 0.3647, 0.1193, 0.0995], ["O", "4a", 0.4353, 0.2642, 0.8248]], "relaxed_in": "r²SCAN", "starting_structure": "a calculated one from the Alexandria database"}, "values": {"conductivity_W_per_m_K": 1.5, "conductivity_by_axis_W_per_m_K": {"a": 1.6, "b": 1.2, "c": 1.6}, "principal_conductivities_W_per_m_K": [1.2, 1.5, 1.6], "isotopically_pure_conductivity_W_per_m_K": 1.5, "conductivity_in_100_nm_grains_W_per_m_K": 1.3, "conductivity_by_axis_within_one_100_nm_grain_W_per_m_K": {"a": 1.4, "b": 1.1, "c": 1.4}, "frequency_below_which_heat_is_carried_in_100_nm_grains_cm-1": {"50%": 66, "90%": 273}, "percent_of_heat_by_the_lowest_three_branches_in_100_nm_grains": 36, "lattice_thermal_diffusivity_mm2_per_s": 0.61, "isochoric_heat_capacity_MJ_per_m3_K": 2.4, "heat_carriers": {"median_free_path_nm": 4.2, "median_speed_km_per_s": 1.9, "median_lifetime_ps": 2.8, "percent_of_heat_capacity_that_carries_half_the_heat": 1.8}, "frequency_below_which_heat_is_carried_cm-1": {"50%": 51, "90%": 231}, "percent_of_heat_by_frequency_cm-1": {"0 to 50": 50, "50 to 100": 18, "100 to 150": 15, "150 to 200": 5, "200 to 250": 4, "250 to 300": 1, "300 to 350": 2, "350 to 400": 2, "over 400": 3}, "percent_of_heat_by_branch": {"1": 15, "2": 22, "3": 5, "4": 13, "5": 3, "6": 4, "7 to 48": 38}, "modes_that_carry_the_most_heat": [{"branch": 2, "at": "q = (0, 0, 1/7)", "equivalent_wavevectors": 2, "frequency_cm-1": 24, "speed_km_per_s": 4.0, "lifetime_ps": 27, "percent_of_heat": 4.5}, {"branch": 2, "at": "q = (1/5, 0, −1/7)", "equivalent_wavevectors": 2, "frequency_cm-1": 16, "speed_km_per_s": 3.9, "lifetime_ps": 20, "percent_of_heat": 3.1}, {"branch": 2, "at": "q = (1/5, 0, 0)", "equivalent_wavevectors": 2, "frequency_cm-1": 17, "speed_km_per_s": 2.4, "lifetime_ps": 44, "percent_of_heat": 2.5}, {"branch": 4, "at": "q = (1/5, 1/9, −1/7)", "equivalent_wavevectors": 4, "frequency_cm-1": 39, "speed_km_per_s": 3.7, "lifetime_ps": 9.4, "percent_of_heat": 2.1}, {"branch": 4, "at": "q = (0, 1/9, 0)", "equivalent_wavevectors": 2, "frequency_cm-1": 31, "speed_km_per_s": 4.4, "lifetime_ps": 12, "percent_of_heat": 2.1}, {"branch": 2, "at": "q = (0, 1/9, 0)", "equivalent_wavevectors": 2, "frequency_cm-1": 16, "speed_km_per_s": 2.6, "lifetime_ps": 27, "percent_of_heat": 1.7}, {"branch": 4, "at": "q = (1/5, 1/9, 0)", "equivalent_wavevectors": 4, "frequency_cm-1": 44, "speed_km_per_s": 3.6, "lifetime_ps": 7.6, "percent_of_heat": 1.6}, {"branch": 4, "at": "q = (1/5, 0, 0)", "equivalent_wavevectors": 2, "frequency_cm-1": 37, "speed_km_per_s": 5.0, "lifetime_ps": 6.3, "percent_of_heat": 1.5}], "heat_capacity_weighted_anharmonic_linewidth_percent_of_frequency": 3.9, "cubic_forces_at_classical_thermal_displacements_percent_of_harmonic": 16, "four_phonon_percent_of_heat_carrying_phonons_scattering": 28, "tunnelling_percent_of_conductivity": 22}, "ground_state": {"method": "r²SCAN", "program": "dft", "energy_above_hull_meV_per_atom": 41, "magnetic_order": "none"}, "notes_on_the_results": {"notes": ["The direction of the lowest principal value lies along b.", "The conductivity would be 49% higher without four-phonon scattering, and unchanged in the relaxation-time approximation.", "Our own correction for the longest sound waves, which phono3py's mesh samples poorly, gives 10% of the conductivity.", "The grains' walls are taken to scatter every phonon. The conductivity in grains includes 0.32 W/(m K) of tunnelling, which was calculated again with the walls' scattering added to the modes' widths. The values by axis within one grain include tunnelling.", "Tunnelling isn't calculated again for the mean values without four-phonon scattering and with one isotope of each element, but is held at 0.32 W/(m K).", "By the fitted force constants, the lowest optical mode at Γ is 24 cm⁻¹, with 63% of its kinetic energy on O (26% on O2 and 25% on O4) and 35% on Ag (19% on Ag1 and 16% on Ag2); and the lowest mode of the waves that double the cell, at q = (1/2, 1/2, 0), is 35 cm⁻¹, moving the atoms mostly along c, with 39% of its kinetic energy on O (14% on O2 and 12% on O4), 34% on Ag (30% on Ag2) and 28% on Te. Under 40 cm⁻¹ the fit can be off by tens of cm⁻¹, and can hide a weak instability. A mode can be low because its atoms are heavy, so these shares needn't show which atom is held most loosely.", "A separate calculation of its harmonic spectrum, by frozen waves, found no imaginary mode at its own wavevectors.", "The remaining notes are on the crystal's structure and ground state.", "At its size, the gap in r²SCAN is typically 20 to 40% too narrow, by our tests, and can be under half the real one."]}, "run_times": {"this_property": ["Drawing of randomly displaced supercells: 2 s on 4 vCPUs (AMD EPYC).", "r²SCAN single point, 146 runs: from 8 s (48 atoms, 9 k-points) to 2.1 min (48 atoms, 36 k-points) on 16 vCPUs (Intel Xeon), summing to 53 min.", "r²SCAN DFPT permittivity and Born charges with their ground state (16 atoms, 192 k-points, further k-points of its own for the field's response): 75 s on 16 vCPUs (Intel Xeon).", "phono3py and FourPhonon, phonon Boltzmann transport with three-phonon scattering and randomly sampled four-phonon processes, after a fit of force constants to given forces (16 atoms, 630 three-phonon q-points): 14 min on 16 vCPUs (AMD EPYC).", "Together these used 18 vCPU-hours."]}}